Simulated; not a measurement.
{"formula": "NiRhSi", "space_group": "P4/nmm", "property": "electric field gradients and quadrupole couplings", "method": {"name": "r²SCAN", "program": "our DFT code", "known_error": "In our tests on 74 crystals, 83 quadrupole couplings of various elements lay typically 10% from the measured ones, and within 25% four times in five, though small ones can be far off."}, "notes": ["The gradients are for atoms at rest. Vzz is the tensor's principal value of largest size. A coupling is the size of eQVzz/h, for the isotope's tabulated quadrupole moment Q (Stone, IAEA, INDC(NDS)-0833, 2021).", "The gradient at Ni is less sure than the known error says. In our repeats of gradients over 0.3 × 10²¹ V/m² that passed our other checks, our DFT code's and VASP's sizes differed by over a quarter at 17 of 48 sites of Ni and 12 of 44 of Ir, against 4% of all others."], "caution": "Some of these results are doubtful; see the notes after them.", "structure": {"origin_choice": 2, "cell": {"a": 3.46, "c": 6.046}, "sites": [["Ni", "2a", 0.75, 0.25, 0], ["Rh", "2c", 0.25, 0.25, 0.3571], ["Si", "2c", 0.25, 0.25, 0.7457]], "relaxed_in": "r²SCAN", "starting_structure": "a calculated one, made by putting other elements into a structure from the Materials Project or the Crystallography Open Database and relaxing it with the learned potential PET-OMat"}, "values": {"sites": {"Ni": {"Vzz_1e21_V_per_m2": 2.12, "asymmetry": 0.0, "Vzz_axis": "along c", "isotope": "61Ni", "quadrupole_coupling_size_MHz": 8.3, "highest_NQR_line_MHz": 4.15}, "Rh": {"Vzz_1e21_V_per_m2": -5.45, "asymmetry": 0.0}, "Si": {"Vzz_1e21_V_per_m2": -1.98, "asymmetry": 0.0}}}, "ground_state": {"method": "r²SCAN", "program": "our DFT code", "energy_above_hull_meV_per_atom": 37, "magnetic_order": "none"}, "notes_on_the_results": {"notes": ["By Löwdin's projections, Ni's d orbitals hold 8.87 electrons, and dxy + dx²−y² − (dxz + dyz)/2 − dz² is +0.03, with z along the axis of Vzz. These counts move charge from anions to cations, so they compare only between sites with like neighbours, and to about 0.03 electron. A positive imbalance makes Vzz more positive, but uneven p orbitals, which aren't counted, often outweigh it.", "At Rh and Si, a coarser mesh of k-points may change the gradient by up to a quarter, or by 0.04 × 10²¹ V/m² where it is small.", "The remaining notes are on the crystal's structure and ground state.", "The crystal lies 37 meV per atom above another structure of this formula, one built by analogy with a form of ScNiSi, in space group Pnma."]}, "run_times": {"this_property": ["Our DFT code, r²SCAN single point with electric field gradients (6 atoms, 5,202 k-points): 9 s on 16 vCPUs (AMD EPYC).", "Our DFT code, r²SCAN single point with electric field gradients (6 atoms, 2,592 k-points): 19 s on 4 vCPUs (AMD EPYC).", "Our DFT code, r²SCAN single point (6 atoms, 1,152 k-points): 14 s on 4 vCPUs (AMD EPYC).", "Together these used 4.6 vCPU-minutes."]}}